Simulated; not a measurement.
{"property": "local vibrational modes of a defect", "host": "germanium", "formula": "Ge", "defect": "an interstitial H", "symbol": "H_i", "charge": "-1", "space_group_of_the_host": "Fd-3m", "series": ["Local modes of an interstitial atom in germanium", "Local modes of H_i in germanium, by charge", "Local modes of H_i(-1) across hosts"], "method": "Every value is calculated by DFT, and not measured, in the plane-wave PAW program VASP 6.6.1, and is in the meta-GGA r²SCAN unless it's under another method's name. The cell has 64 sites, on the measured lattice (at 298 K, doi:10.1107/S0021889875010965), with a shifted 2×2×2 k-mesh, a cutoff of 500 eV and the PAW files Ge_d and H_GW. Its charge has a uniform background, and its forces no correction for that. Each run began with a rough one in PBEsol, from neutral atoms, whose mismatch in charge can set off a BRMIX warning there. The form and spin that it starts from were the lowest at this charge in HSE06, in a search of many sites, shapes and spins in our DFT code, on an earlier build, in which this charge is stable for some Fermi levels. That leaves out states whose carrier spreads into the host's bands. Such a search misses a lower form in about 4% of cases. r²SCAN relaxed that start, and moved the light atom (H#1) by ±0.02 Å along three axes. The other force constants began as the perfect supercell's in r²SCAN, with guessed springs for new bonds. Those that a local mode needs were then calculated, by further moves along it, until at least 95% of it lay along calculated moves. That analysis is by our own code. To compare methods, r²SCAN, the screened hybrid HSE06 and the GGAs PBEsol and RPBE were each set to relax the defect in a cell of 64 sites with one k-point, and to move it there along the highest of those modes, up to three (only the highest of a degenerate set), allowing for a small change in their shape. All keep that one lattice. Each method's own would change its values. A stretch's anharmonic levels solve Schrödinger's equation on r²SCAN's curve along that mode alone. That leaves out its coupling to bends, rotation and the neighbours' own motion, which matters most for H between two atoms or in a strong hydrogen bond. There is no dispersion term, spin–orbit coupling, temperature or zero-point expansion of the lattice.", "lab_check": "For modes of H, r²SCAN passed a check against 43 measured lines, mostly stretches, in Si, Ge, III–V and II–VI compounds and oxides. Taking the anharmonic fundamental where one is given, it was 3.3% off on average and 12% at worst, and its changes between defects in one host were 15% off, with the right sign in all 61 that were over 3%. Ten of those stretches have only a harmonic value, which was 5% too high on average. With the same anharmonic shifts, HSE06 was about 4% off (mostly too high), PBEsol 6% (mostly too low) and RPBE 3%. Over both H and heavier atoms, 45 isotope shifts were 4.6% off. Most of the measured lines were read in abstracts, reviews and tables, and no mode in a gap of the host's bands was among them.", "known_error": "No larger cell was tried in this host. In silicon, a cell of this size with this k-mesh mostly gave wavenumbers up to 3% lower than one of 216 sites, and another structure for H beside Pt or Ag. Harder PAW files at 950 eV changed 115 defects' modes by 0.5% on average and 7% at most. Moving every atom changed three defects' by at most 0.2%. A mode near a band's edge can count as local in one cell and not in another, and one can be missed if it's weakly localised, above all in a gap, or if it lies mostly on a displaced neighbour. Under 1,000 cm⁻¹ HSE06's values, which come from its forces, are now and then rough. ", "definitions": "A local mode here lies outside the perfect crystal's phonon bands (over 1% above their top, or in a gap and 2.5% clear of them), and has at least 30% of its kinetic energy on the light atoms and their neighbours. The defect's other atoms may have modes of their own, which are given apart, and only where they were calculated and lie over 2% above the bands. The point group is that of the atoms within about 3 Å of the defect, to 0.05 Å. Modes that it makes degenerate are given as one, at their mean, since the cell's shape and its k-points can split them, and can lower the point group too. Wavenumbers are harmonic unless they're called anharmonic, and are for each element's commonest isotope. Whether a mode shows in infrared absorption or Raman scattering isn't calculated. A light atom's force constants and own wavenumbers are with every other atom held, along its three principal axes, and aren't lines of a spectrum. Its quartiles are those of the wavenumbers among which its kinetic energy along that axis is shared once all atoms move. Inside the host's bands these are rough, since they rest mostly on the perfect crystal's force constants, and are no sharp lines. A small v is a vacancy.", "notes": ["A light atom's bond is 1.2% off that of the search, whose cell had 216 sites, so this cell may be too small for it."], "structure_in_r²SCAN": {"shape": "One H lies between the sites, with 1 Ge at 1.67 Å.", "point_group": "C3v", "atoms_Å": {"H#1": "0.000 0.000 0.000", "Ge#2": "0.963 0.961 -0.962"}, "largest_force_left_eV/Å": 0.005}, "electrons_in_r²SCAN": {"net_spin_μB": 0, "least_gap_within_one_spin_at_the_k_point_eV": 0.73, "energies_of_other_net_spins_above_it_unrelaxed_with_64_sites_and_one_k_point_eV": {"2 μB": 0.89}}, "top_of_the_host's_phonon_bands_in_r²SCAN": "297 cm⁻¹, from the force constants of a perfect cell of 216 sites.", "local_modes": [{"r²SCAN_wavenumber_cm⁻¹": 1428, "degeneracy": 1, "lies": "381% above the host's phonon bands", "motion": "It mainly stretches Ge#2–H#1.", "shares_of_its_kinetic_energy": {"H#1": 0.99}, "moves_for_a_longest_of_1": {"H#1": "-0.58 -0.58 0.58"}, "changes_of_bonds_with_those_moves": {"H#1–Ge#2": 1.01}, "direction_of_H#1's_move": "0° from a ⟨111⟩ direction", "isotopes_in_r²SCAN": [{"change": "D in place of H at H#1", "wavenumber_cm⁻¹": 1014, "shift_cm⁻¹": -414.3, "ratio_of_H's_to_D's": 1.409}], "anharmonic_in_r²SCAN": {"fundamental_cm⁻¹": 1331, "change_from_the_harmonic_%": -6.8, "first_overtone_cm⁻¹": 2575, "fundamental_with_D_cm⁻¹": 964, "ratio_of_H's_to_D's": 1.381, "change_in_Ge#2–H#1_in_Å_and_energy_in_eV": ["-0.392 1.207", "-0.196 0.206", "0.000 0.000", "0.196 0.103", "0.392 0.305", "0.588 0.529", "0.784 0.745"], "notes": ["Of the terms that are left out, the neighbours' giving way to its mean pull would by itself lower it by roughly 3%."]}, "by_method_with_64_sites_and_one_k_point_cm⁻¹": {"r²SCAN": 1475, "HSE06": 1411, "PBEsol": 1300, "RPBE": 1353}, "methods'_range_as_%_of_their_mean": 12.7}, {"r²SCAN_wavenumber_cm⁻¹": 744, "degeneracy": 2, "split_in_this_cell_into_cm⁻¹": [745, 744], "lies": "151% above the host's phonon bands", "motion": "H#1 moves across its bond to Ge#2: a bend, or wag.", "shares_of_its_kinetic_energy": {"H#1": 0.99}, "isotopes_in_r²SCAN": [{"change": "D in place of H at H#1", "wavenumber_cm⁻¹": 529, "shift_cm⁻¹": -215.8, "ratio_of_H's_to_D's": 1.408}], "by_method_with_64_sites_and_one_k_point_cm⁻¹": {"r²SCAN": 770, "HSE06": 775, "PBEsol": 697, "RPBE": 725}, "methods'_range_as_%_of_their_mean": 10.6}], "light_atoms_in_r²SCAN": [{"atom": "H#1", "neighbours_Å": {"Ge#2": 1.666}, "principal_axes": [{"axis": "-0.58 -0.58 0.58", "force_constant_eV/Å²": 7.51, "own_wavenumber_cm⁻¹": 1423, "quartiles_cm⁻¹": [1430, 1430, 1430]}, {"axis": "-0.56 0.79 0.24", "force_constant_eV/Å²": 2.04, "own_wavenumber_cm⁻¹": 743, "quartiles_cm⁻¹": [750, 750, 750]}, {"axis": "-0.60 -0.18 -0.78", "force_constant_eV/Å²": 2.04, "own_wavenumber_cm⁻¹": 741, "quartiles_cm⁻¹": [740, 740, 740]}], "harmonic_zero_point_energy_saved_by_D_meV": 53}], "bonds_by_method_with_64_sites_and_one_k_point_Å": {"H#1–Ge#2": {"r²SCAN": 1.641, "HSE06": 1.658, "PBEsol": 1.68, "RPBE": 1.668}}, "host_crystal": {"primitive_cell_Å": ["0.0000 2.8289 -2.8289", "-2.8285 -2.8288 0.0000", "0.0000 2.8289 2.8289"], "supercell_matrices": {"64 sites": [[2, 4, 2], [2, 0, 2], [2, 0, -2]]}}, "run_times": ["r²SCAN relaxation, force constants and local modes, in VASP, in the small cell, on a 2×2×2 k-mesh (65 atoms): 7,175 s on 32 vCPUs (Intel Xeon).", "r²SCAN relaxation and displacements, in VASP, in the small cell (65 atoms): 1,164 s on 16 vCPUs (AMD EPYC).", "HSE06 relaxation and displacements, in VASP, in the small cell (65 atoms): 3,751 s on 32 vCPUs (Intel Xeon).", "PBEsol relaxation and displacements, in VASP, in the small cell (65 atoms): 487 s on 16 vCPUs (AMD EPYC).", "RPBE relaxation and displacements, in VASP, in the small cell (65 atoms): 613 s on 16 vCPUs (AMD EPYC).", "r²SCAN single point at another spin, in VASP, in the small cell (65 atoms): 312 s on 32 vCPUs (Intel Xeon)."]}